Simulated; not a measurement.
{"property": "migration barrier of a dopant or an impurity", "host": "AlAs", "host_structure": "zinc-blende", "guest": "Be", "defect": "interstitial Be", "charge": 2, "unpaired_electrons": 0, "choice_of_charge": "Only this charge was tried. It needn't be the stable one at a given Fermi level.", "definition": "The highest point of the lowest path that was found on which the guest can travel without end in at least one direction, counted from the defect's lowest form (a form is a relaxed local minimum), at a fixed charge and spin. As for diffusion in equilibrium, the path needn't pass through that form, though a guest that starts there has to get out of it first. The guest may take a host atom's site while that atom stays beside it (within 3.3 Å for the lowest form, unless the path has a lower one, and about 4.7 Å on the way, or 0.3 Å more in the larger cell). It leaves out the energy to form the defect, and any trapping at others.", "method": "Plane-wave PAW DFT in our DFT code, on the host's r²SCAN lattice, with the supercell fixed and all atoms free. Forms were relaxed from many starts and joined by climbing-image elastic bands, in r²SCAN at 420 eV, in 64 sites with 2×2×2 k-points. The search then went on from its low forms and hops in 216 sites with one mean-value k-point. In all it took 62 relaxations and 28 bands in r²SCAN. r²SCAN's barrier is from single points on the deciding structures, at 520 eV with 2×2×2 k-points. HSE06's adds to each of those the change from r²SCAN to HSE06 in the 64-site cell, where both relaxed the forms and the bands. HSE06 had no search of its own. The barrier has no spin polarisation. Single points at 420 eV, with the searches' k-points, then tested the lowest form and the highest saddle against r²SCAN's triplet and, if that lay under 2.5 eV above, against a start with opposite spins. Warnings about magnetism can come from those. A charged cell has a uniform background, and no correction, which would nearly cancel in a barrier. There is no zero-point, thermal, spin–orbit or added dispersion term.", "known_errors": "Against measured barriers of interstitials, r²SCAN missed 13 in covalent semiconductors, mostly silicon, by 0.11 eV on average (at worst 0.75 too low); 5 of H, Li and He in TiO₂, SnO₂ and In₂O₃ by 0.42 eV on average (at worst 1.15 too low); and 10 loosely measured ones, most in nitrides, by 0.43 eV on average (at worst 1.15 too low). HSE06 did about as well. None was of a halogen or in HfO₂, ZrO₂ or Al₂O₃, and a measured barrier can include trapping or be along a harder direction. The search can miss a lower form or path. A second one, with other random starts and twice the effort, moved 3 of 97 barriers by over 0.1 eV. VASP, on the same structures, came within 0.02 eV of 18 r²SCAN barriers of closed-shell defects in hosts with a gap, on average, and 0.11 at worst.", "migration_barrier_eV": {"r2SCAN": 0.98, "HSE06": 0.95}, "r2SCAN_barrier_is_for_travel": "in all three dimensions", "directions": {"about": "These are r²SCAN's as relaxed, and those by extent count from form A. Directions and planes are in the conventional cell, and stand for their equivalents, which together may span more dimensions than one path does. All but the lowest had a lighter search, and so are upper bounds.", "r2SCAN_barriers_by_extent_of_travel_eV": {"in all three dimensions": 0.98}}, "path": {"about": "Structures and energies here are r²SCAN's as relaxed, before the final single points, and energies count from form A. A letter stands for all of a form's copies by symmetry, and a hop may be taken either way. Up to five of the lowest forms are listed, with those on the path. Other atoms than those named may lie well off their sites.", "forms": {"A": {"r2SCAN_energy_eV": 0.0, "is": "Be between the sites. Nearest to the guest are 4 As at 2.39 Å and 6 Al at 2.93 to 2.94 Å."}, "B": {"r2SCAN_energy_eV": 0.83, "is": "Be on a site of Al, with a displaced Al atom 2.8 Å from it. Nearest to the guest are 4 As at 2.26 to 2.44 Å."}, "C": {"r2SCAN_energy_eV": 1.16, "is": "Be on a site of Al, with a displaced Al atom 2.4 Å from it. Nearest to the guest are 1 As at 2.19 Å, 1 Al at 2.40 Å and 3 As at 2.42 Å."}}, "hops": [{"hop": 1, "between": ["A", "A"], "largest_moves": "Be by 4.0 Å", "r2SCAN_energies_along_it_eV": [0.0, 0.18, 0.71, 0.98, 0.72, 0.23, 0.0], "is_the_highest": true}], "a_sequence_of_hops_that_repeats": [1], "at_the_highest_saddle": "Nearest to the guest are 1 Al at 2.35 Å, 3 As at 2.48 to 2.52 Å and 3 Al at 2.73 to 2.77 Å."}, "r2SCAN_as_relaxed_by_sites_in_the_supercell_eV": {"64": 0.97, "216": 0.98, "64, for the larger cell's form and saddle": 0.97}, "structures": {"about": "The cells are the host's r²SCAN ones. The atoms are those within 4.5 Å of the guest, in Å from it, as r²SCAN relaxed them. The saddle needn't lie beside the lowest form.", "space_group": "F-43m (216)", "conventional_cell_ang": [[5.678, 0.0, 0.0], [0.0, 5.678, 0.0], [0.0, 0.0, 5.678]], "supercell_ang": [[0.0, 0.0, 17.034], [17.034, 0.0, 0.0], [0.0, 17.034, 0.0]], "lowest_form": ["Be 0.00 0.00 0.00", "As 1.38 -1.38 -1.38", "As -1.38 1.38 -1.37", "As 1.38 1.38 1.39", "As -1.38 -1.38 1.39", "Al 0.00 -2.93 0.00", "Al -0.01 0.01 -2.93", "Al 2.94 0.00 0.01", "Al 0.00 2.94 0.00", "Al -2.94 0.00 0.01", "Al 0.00 0.00 2.94"], "highest_saddle": ["Be 0.00 0.00 0.00", "Al 1.34 -1.34 1.39", "As -0.25 -2.45 -0.21", "As 2.46 0.25 -0.21", "As -0.25 0.25 2.49", "Al -1.78 -1.13 -1.73", "Al 1.14 1.79 -1.73", "Al -1.77 1.78 1.17", "As -0.28 0.29 -3.07", "As -3.12 0.29 -0.25", "As -0.28 3.13 -0.25", "Al 1.17 -3.95 -1.69", "Al 3.96 -1.16 -1.69", "Al -1.73 -3.95 1.21", "Al 3.95 1.73 1.21"]}, "warnings_in_any_run_including_those_set_aside": {"cutoff_below_recommended": "The cutoff of 420 eV is below the recommended 500 eV.", "barrier_in_doubt": "The path is highest at an end point, so it has no barrier, to the accuracy of force_tolerance.", "neb_end_point": "The first end point is at least 0.440 eV higher than another geometry on the same side of the energy maximum, so the barrier from this end point is underestimated.", "lost_moment": "An atom or the cell lost its initial magnetic moment."}, "run_times": ["a first look at one charge, with several r²SCAN relaxations side by side, in our DFT code (65 atoms): 428 s on 16 vCPUs (AMD EPYC).", "a stretch of the search, which is many r²SCAN relaxations and elastic bands, in our DFT code, 3 runs (65 to 217 atoms): 2,143 to 6,502 s each on 16 vCPUs (AMD EPYC).", "r²SCAN single point, in our DFT code, 2 runs (65 atoms): 51 s each on 16 vCPUs (AMD EPYC).", "r²SCAN single point, at the higher cutoff and on the finer mesh, in our DFT code, 2 runs (217 atoms): 319 to 326 s each on 16 vCPUs (AMD EPYC).", "relaxations in r²SCAN and then in HSE06, in our DFT code (65 atoms): 211 s on 16 vCPUs (AMD EPYC).", "elastic bands in r²SCAN and then in HSE06, with their ends' relaxations, in our DFT code (65 atoms): 975 s on 16 vCPUs (AMD EPYC).", "HSE06 single point, in our DFT code (65 atoms): 152 s on 16 vCPUs (AMD EPYC).", "r²SCAN single points that test a closed shell against spin-polarised states, in our DFT code (217 atoms): 815 s on 16 vCPUs (AMD EPYC).", "r²SCAN and HSE06 single points that test a closed shell against spin-polarised states, in our DFT code, 2 runs (65 atoms): 974 to 1,059 s each on 16 vCPUs (AMD EPYC)."]}